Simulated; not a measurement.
{"formula": "KCo2CrCl8", "space_group": "R-3", "property": "effective masses", "method": {"name": "r²SCAN+U+rVV10 without spin–orbit coupling or phonons, as the bare bands' conductivity masses, averaged over each edge's carriers at 300 K", "program": "The DFT code and BoltzTraP2 26.3.1"}, "notes": ["A carrier's mass is the harmonic mean over directions.", "The distance to the next band is the least at one k-point, among the states within 0.1 eV of the edge.", "A density-of-states mass is that of one band with both spins which would hold as many carriers.", "The moments are held in their order, which a real crystal may have lost at 300 K. Another order, even of nearly the same energy, can halve or double a heavy mass.", "Values are capped at 50 mₑ. A heavier mass is only rough, and the interpolation's noise can make it far too light.", "These masses can depend strongly on the U, and with the same U two codes differed by a quarter in one of our tests. Real carriers in such a crystal may hop as small polarons, which are left out.", "Coordinates of k are in the reciprocal axes of the conventional cell.", "The remaining notes are on the crystal's structure and ground state.", "In our tests on five chlorides and bromides, the gap in r²SCAN with a U was up to 1.5 eV too narrow.", "r²SCAN+U+rVV10 can choose the wrong magnetic order, or give one to a crystal that really has none."], "caution": "Some of these results are doubtful; see the notes after them.", "structure": {"cell": {"a": 6.093, "c": 26.358}, "sites": [["K", "3a", 0, 0, 0], ["Co", "6c", 0, 0, 0.2426], ["Cr", "3b", 0, 0, 0.5], ["Cl", "6c", 0, 0, 0.3261], ["Cl", "18f", 0.0264, 0.327, 0.5519]], "relaxed_in": "r²SCAN+U+rVV10 (U = 2.3 eV on Co and 1 eV on Cr)", "starting_structure": "a calculated one from the Alexandria database"}, "values": {"electron_mass_mₑ": 26, "electron_masses_by_direction_mₑ": {"in the ab plane": 18, "along c": "over 50"}, "electron_density_of_states_mass_mₑ": 14, "effective_density_of_conduction_states_at_300_K_per_cm3": 1.3e+21, "conduction_bottom_at": "zone-boundary point k = (0, 0.5, 1)", "distance_to_the_next_conduction_band_of_its_spin_eV": 0.0, "distance_to_the_conduction_bottom_of_the_other_spin_eV": 1.28, "hole_mass_mₑ": 6.5, "hole_masses_by_direction_mₑ": {"in the ab plane": 4.6, "along c": 37}, "hole_density_of_states_mass_mₑ": 7.1, "effective_density_of_valence_states_at_300_K_per_cm3": 4.7e+20, "valence_top_at": "near k = (0.67, −0.36, 0.44)", "distance_to_the_next_valence_band_of_its_spin_eV": 0.12, "distance_to_the_valence_top_of_the_other_spin_eV": 0.08}, "ground_state": {"method": "r²SCAN+U+rVV10", "program": "dft", "energy_above_hull_meV_per_atom": 79, "magnetic_order": "ferrimagnetic", "kind_of_order_is_decided_in_this_method": false}, "notes_on_the_results": {"notes": ["Electrons, whose edge lies at the zone-boundary point k = (0, 0.5, 1): 18.4 mₑ in the ab plane and 160 along c, with a harmonic mean of 26.1. Their density-of-states mass, that of one band with both spins which would hold as many carriers as all their valleys do, is 13.9 mₑ. At the edge's own wavevector, the next band of its spin lies 0.08 eV higher. Among the states within 0.1 eV of the edge, that vertical distance falls to zero. The other spin's edge lies about 1.28 eV higher.", "The remaining notes are on the crystal's structure and ground state.", "The magnetic order is undecided, since the lowest states are too close to rank with confidence."], "on_the_method": {"known_error": "We have no test on magnets or on bands as narrow as its electrons' and holes', whose masses depend strongly on the functional and the U, and whose real carriers often hop as small polarons."}}, "run_times": {"this_property": ["r²SCAN+U+rVV10 single point with band energies, 5 runs (12 atoms, 196 k-points, spin-polarised): from 7 s (bands at 35 k-points) to 46 s (bands at 256 k-points) on 16 vCPUs, summing to 1.8 min.", "BoltzTraP2, band interpolation and Boltzmann transport (12 atoms, 9 bands, 251 irreducible k-points): 4 s on 4 vCPUs (AMD EPYC).", "Together these used 28 vCPU-minutes."]}}